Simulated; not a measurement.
{"formula": "CaTiO(PO4)", "space_group": "C2/c", "property": "magnetic ordering temperature, exchange couplings and magnons", "method": {"name": "r²SCAN+U (U = 1.4 eV on Ti) fit to collinear orders' energies, with a classical Monte Carlo", "program": "The DFT code and UppASD 6.0.2", "known_error": "On oxides and fluorides with a U it was mostly too low, and came within a quarter of the measured ordering temperature for 7 of 9 in our first test but only 1 of 11 in a second, where it gave 0.1 to 2 times the measured one, and it was far too high for a ferromagnetic iodide."}, "notes": ["These values belong to the calculated collinear order, which may well not be the real one, and another order would have others.", "The couplings are from the energies of collinear orders, with the relaxed crystal held. 16 runs were made, in cells of up to 32 atoms. The k-meshes have 24 to 48 points.", "The model leaves out anisotropy, which can hold a collinear order against a small gain.", "The Curie–Weiss temperature is much rougher than an ordering temperature, and can have the wrong sign where couplings compete.", "A coupling's neighbours are the number of such pairs that an atom of its first site has, on average.", "With the same couplings, quantum spins S would have mean-field and Curie–Weiss temperatures (S + 1)/S times as large as these classical ones.", "With a U the couplings and magnons may still be too strong. Classical spins order too low, which can hide that in the temperature.", "The remaining notes are on the crystal's structure and ground state.", "r²SCAN+U can choose the wrong magnetic order, or give one to a crystal that really has none.", "A U can give moments to a compound with one d electron that really has none, as it does the metal SrVO₃, and VO₂, whose ions really pair."], "caution": "Some of these results are doubtful; see the notes after them.", "values": {"neel_temperature_K": null, "mean_field_temperature_K": null, "curie_weiss_temperature_K": -1.4, "model_keeps_the_order": false, "magnon_bandwidth_meV": null, "mean_spins_with_what_they_induce_μB": {"Ti": 1.0}, "chief_couplings": [{"pair": "Ti–Ti", "distance_Å": 3.47, "neighbours": 2, "spins": "parallel", "J_meV": 0.06}, {"pair": "Ti–Ti", "distance_Å": 5.52, "neighbours": 2, "spins": "opposed", "J_meV": -0.29}, {"pair": "Ti–Ti", "distance_Å": 5.52, "neighbours": 2, "spins": "opposed", "J_meV": 0.04}, {"pair": "Ti–Ti", "distance_Å": 5.82, "neighbours": 4, "spins": "opposed", "J_meV": 0.01}, {"pair": "Ti–Ti", "distance_Å": 6.21, "neighbours": 2, "spins": "parallel", "J_meV": 0.0}, {"pair": "Ti–Ti", "distance_Å": 6.95, "neighbours": 2, "spins": "parallel", "J_meV": 0.0}]}, "structure": {"cell": {"a": 6.624, "b": 8.836, "c": 6.95, "beta": 112.17}, "sites": [["Ca", "4e", 0, 0.3327, 0.25], ["Ti", "4a", 0, 0, 0], ["P", "4e", 0, 0.678, 0.25], ["O", "4e", 0, 0.0814, 0.25], ["O", "8f", 0.1108, 0.2215, 0.6357], ["O", "8f", 0.1644, 0.4269, 0.9115]], "relaxed_in": "r²SCAN+U (U = 1.4 eV on Ti)", "starting_structure": "a calculated one from the Alexandria database"}, "ground_state": {"method": "r²SCAN+U", "program": "dft", "energy_above_hull_meV_per_atom": 2, "magnetic_order": "antiferromagnetic", "kind_of_order_is_decided_in_this_method": false}, "notes_on_the_results": {"notes": ["They are fitted to E = −Σ J e·e over pairs of unit vectors, so a positive J favours parallel spins. There are 7 couplings, out to 6.9 Å, which take in those of longer bonds. Of the couplings, 1 is too small to tell from none, and taken as none. The fit misses the energies by 0.00 meV per spin, where those energies span 0.62 meV per spin.", "All of one atom's couplings add up to: Ti +0.59 meV. In such a sum each counts as positive where it favours this order. In the model, parallel spins lie 0.47 meV per spin above this order, with the structure held.", "Cooled in UppASD, the model ends in a spiral or canted state, 0.05 meV per spin below this order. That gain is 13.4% of the cooled state's energy. In that state the Ti–Ti pairs at 3.47 Å that are parallel in this order have a mean cosine of +0.18, and the Ti–Ti pairs at 5.52 Å that are opposed in this order have a mean cosine of 0.00.", "In a classical Monte Carlo (UppASD) the cooled state orders at 1.1 K, against 2.6 K in mean field. Since that state isn't the collinear order that was calculated, neither of its temperatures is given as a value.", "The remaining notes are on the crystal's structure and ground state.", "The magnetic order is undecided, since the lowest states are too close to rank with confidence.", "The gap depends on the order: in r²SCAN+U and on the same k-points, another state, with a net moment of 1.0 μB per formula unit, has a gap that is 0.15 eV narrower."]}, "run_times": {"this_property": ["r²SCAN+U single point, 14 runs (32 atoms, spin-polarised): from 7 s (24 k-points) to 18 s (32 k-points) on 16 vCPUs (AMD EPYC), summing to 3.0 min.", "r²SCAN+U single point, 2 runs (16 atoms, 48 k-points, spin-polarised): 15 to 19 s each on 4 vCPUs (AMD EPYC).", "UppASD, classical Heisenberg Monte Carlo temperature scan with the model's ground state (4 spins and 28 couplings per cell, supercells of some thousands of spins): 27 s on 16 vCPUs (AMD EPYC).", "Together these used 58 vCPU-minutes."]}}